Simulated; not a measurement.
{"material": "amorphous Ge₄₀Te₄₅Se₁₅", "family": "selector and phase-change alloys", "design": {"base": "Te", "second": "Se", "second_percent": 15, "third": "Ge", "third_percent": 40, "fourth": null, "fourth_percent": 0}, "nominal_atomic_percent": {"Ge": 40.0, "Se": 15.0, "Te": 45.0}, "method": "One cell of this glass, which learned potentials quenched from the melt and DFT then relaxed. One cell's values scatter about the glass's. The melts were cooled under a load, which was chosen to bring six trial glasses near their measured densities. So fast a quench leaves more disorder than a real glass has, and the composition may really crystallise or unmix. VASP then calculated the cells in r²SCAN+rVV10 at one k-point, without spin. A cell counts as relaxed if no force is over 0.15 eV/Å. A learned potential proposes how the ions follow a strain or a field, and directions in which it slides are pinned. That can leave one cell's modulus a fifth too high. The moduli are Voigt's averages, an upper bound. Neighbours are counted within 0.4 Å of the sum of their covalent radii but not across four-membered rings, and their means are over the atoms. The mean bond length averages each kind of bond's median. The formation energy is from the elements' crystals and molecules, whose runs had their own cutoff and k-meshes, with no correction. The electrons' responses are plain r²SCAN's. The spectrum is of independent electrons on a finer mesh, with the empty bands raised by HSE06's shift. Tauc's line is fitted where α is 100,000 to 400,000 per cm. The index is at 1550 nm, from that spectrum alone. The index leaves out the defects' absorption, below the Tauc gap or under 0.25 eV in r²SCAN. A nearly gapless cell's index can be a fifth from the others'.", "check_against_measurements": {"summary": "Against measurements on chalcogenide films and glasses, this method's mean error, and its root-mean-square error in a change, were: density 3% low and 4% (32 cases, and 1 with no value); Young's modulus 14% low and 20% (32 cases); index 7% high and 11% (18 cases); dielectric constant κ 4% high and 24% (8 cases, and 2 with no value); Tauc gap 22% low and 29% (27 cases). Over amorphous materials of all sorts, they were 1% high and 2% for 50 bond lengths, and 1% high and 13% for 53 coordination numbers. Between like materials the Tauc gap did no better than predicting no change. There were too few cases to judge dielectric constant κ. No formation energy or thermal conductivity was compared.", "properties": {"density": {"bar": "met", "least_change_taken_as_resolved": "10%"}, "Young's modulus": {"bar": "missed, with an error in a change of 20%, against a bar of 13% and 44% for predicting no change", "least_change_taken_as_resolved": "22%"}, "refractive index": {"bar": "missed, with an error in a change of 11%, against a bar of 3.5% and 22% for predicting no change", "least_change_taken_as_resolved": "13%"}, "mean bond length": {"bar": "missed, with an error in a change of 2.7% among films, against a bar of 2% and 22% for predicting no change", "least_change_taken_as_resolved": "4%"}, "mean coordination number": {"bar": "missed, with an error in a change of 13% (15% among films), against a bar of 10% and 69% for predicting no change", "least_change_taken_as_resolved": "17%"}}, "failed": {"Tauc gap, between like materials": "an error in a change of 29%, against a bar of 9% and 24% for predicting no change"}}, "atoms_in_the_cell": {"Ge": 40, "Se": 15, "Te": 45}, "density_g_per_cm3": 5.196, "youngs_modulus_gpa": 23.613, "mean_coordination": 2.8, "mean_bond_length_angstrom": 2.606, "formation_energy_ev_per_atom": -0.003, "static_dielectric_constant": 22.904, "refractive_index": 4.319, "tauc_gap_ev": 0.368, "bulk_modulus_gpa": 18.745, "shear_modulus_gpa": 9.152, "electronic_dielectric_constant": 13.973, "hse06_gap_between_levels_at_gamma_ev": 0.742, "failures": [], "structure_from_the_learned_potential": {"cubic_cell_side_angstrom": 14.55, "positions_angstrom": {"Ge": [[5.769, 9.895, 4.802], [6.0, 8.886, 12.937], [0.712, 6.561, 4.117], [8.877, 3.218, 3.264], [4.139, 8.517, 9.737], [7.911, 1.86, 10.254], [4.951, 1.268, 6.391], [9.363, 1.236, 13.563], [13.399, 9.292, 2.241], [10.242, 11.454, 4.29], [3.935, 6.516, 12.08], [3.429, 4.022, 8.95], [7.209, 5.48, 9.693], [8.07, 11.997, 0.6], [9.065, 9.611, 5.711], [2.423, 0.257, 8.734], [12.288, 0.64, 3.945], [5.985, 11.27, 1.776], [12.317, 8.345, 6.15], [1.008, 7.863, 14.034], [8.243, 13.545, 13.244], [1.733, 11.138, 8.253], [14.314, 14.1, 0.187], [14.022, 14.136, 11.135], [2.816, 7.018, 1.287], [14.362, 8.308, 10.485], [0.444, 5.905, 10.225], [1.373, 14.464, 6.511], [6.946, 6.35, 3.954], [7.685, 9.093, 9.216], [10.33, 13.898, 10.258], [5.634, 1.355, 13.873], [12.964, 7.693, 13.711], [10.992, 6.845, 11.2], [9.232, 0.981, 6.804], [1.038, 3.26, 0.963], [11.988, 4.803, 3.699], [0.859, 3.101, 4.867], [2.974, 9.305, 2.477], [2.694, 1.269, 0.659]], "Se": [[3.719, 10.041, 7.726], [12.291, 8.966, 11.638], [14.057, 2.754, 2.829], [10.408, 3.397, 5.07], [1.035, 12.158, 6.188], [6.177, 7.219, 8.34], [7.354, 9.672, 2.999], [13.752, 6.901, 2.257], [8.388, 14.236, 8.844], [9.579, 12.237, 11.783], [3.603, 2.293, 13.194], [10.671, 9.649, 7.493], [4.765, 0.116, 8.47], [12.139, 5.567, 12.871], [2.063, 13.648, 14.401]], "Te": [[7.568, 3.106, 13.786], [13.906, 1.957, 13.764], [14.187, 9.593, 8.291], [8.139, 6.936, 1.695], [1.518, 5.189, 12.457], [9.869, 4.75, 1.359], [10.388, 12.259, 1.761], [0.871, 10.307, 0.983], [10.673, 7.266, 4.226], [5.041, 0.663, 1.758], [5.858, 10.476, 10.737], [2.651, 5.084, 3.188], [10.575, 1.801, 11.297], [13.775, 1.354, 6.294], [8.386, 9.778, 13.82], [11.597, 6.342, 8.716], [13.215, 4.189, 9.39], [8.376, 6.894, 11.676], [1.57, 8.842, 4.866], [5.941, 13.941, 12.2], [12.822, 10.543, 4.483], [12.483, 13.088, 9.172], [10.939, 13.516, 5.819], [1.898, 12.799, 10.348], [4.739, 5.882, 0.043], [3.043, 0.646, 4.662], [7.094, 0.274, 5.307], [1.73, 9.398, 11.848], [11.375, 9.155, 0.655], [4.724, 3.859, 6.707], [13.876, 5.245, 5.851], [4.671, 7.51, 4.693], [8.611, 6.725, 5.998], [14.029, 13.439, 2.723], [2.244, 6.287, 8.377], [7.017, 10.79, 6.959], [4.378, 11.887, 3.8], [4.384, 10.489, 14.431], [1.62, 2.372, 9.983], [8.877, 0.748, 2.483], [13.074, 12.571, 13.08], [5.204, 4.254, 10.974], [11.147, 1.477, 0.894], [8.567, 3.679, 8.332], [6.387, 3.846, 3.715]]}}, "structure_relaxed_by_dft": {"cubic_cell_side_angstrom": 14.646, "positions_angstrom": {"Ge": [[5.869, 9.886, 4.805], [5.982, 8.978, 12.913], [0.722, 6.722, 4.071], [9.004, 3.155, 3.422], [4.158, 8.982, 9.583], [7.974, 1.772, 10.436], [5.026, 1.297, 6.562], [9.565, 1.166, 13.726], [13.404, 9.438, 2.282], [10.159, 11.679, 4.372], [3.84, 6.568, 11.967], [3.408, 3.925, 9.065], [7.093, 5.525, 9.714], [8.19, 12.001, 0.532], [9.163, 9.541, 5.707], [2.413, 0.26, 8.924], [12.545, 0.784, 3.935], [6.102, 11.323, 1.738], [12.383, 8.519, 6.228], [0.848, 7.876, 14.089], [8.414, 13.587, 13.316], [1.705, 11.249, 8.292], [14.417, 14.18, 0.171], [14.042, 14.24, 11.212], [2.867, 7.32, 1.077], [14.282, 8.298, 10.447], [0.391, 5.916, 10.36], [1.375, 14.625, 6.681], [6.993, 6.32, 3.998], [7.685, 9.152, 9.177], [10.443, 13.909, 10.3], [5.737, 1.33, 13.98], [12.879, 7.75, 13.684], [10.937, 6.741, 11.13], [9.335, 1.014, 6.939], [1.094, 3.204, 0.948], [12.133, 4.809, 3.837], [1.024, 3.225, 4.939], [2.956, 9.553, 2.392], [2.739, 1.185, 0.657]], "Se": [[3.912, 10.704, 7.679], [12.132, 8.926, 11.556], [14.297, 2.819, 2.895], [10.579, 3.323, 5.205], [0.643, 12.401, 6.478], [6.087, 7.3, 8.344], [7.439, 9.689, 2.966], [13.688, 7.05, 2.344], [8.494, 14.253, 8.926], [9.67, 12.243, 11.804], [3.708, 2.309, 13.33], [10.688, 9.63, 7.604], [4.776, 0.284, 8.708], [12.019, 5.576, 12.915], [2.051, 13.723, 14.348]], "Te": [[7.721, 3.027, 13.863], [13.915, 1.949, 13.915], [14.642, 9.203, 8.048], [8.184, 6.781, 1.717], [1.491, 5.272, 12.624], [10.016, 4.661, 1.492], [10.463, 12.339, 1.779], [0.777, 10.406, 0.974], [10.769, 7.21, 4.326], [5.109, 0.566, 1.731], [5.981, 10.665, 10.729], [2.599, 5.336, 2.859], [10.695, 1.686, 11.38], [13.965, 1.548, 6.376], [8.373, 9.718, 13.904], [11.677, 6.162, 8.686], [13.401, 4.111, 9.431], [8.34, 6.842, 11.702], [1.612, 9.018, 4.83], [6.075, 14.021, 12.307], [12.777, 10.716, 4.521], [12.6, 13.148, 9.172], [11.103, 13.759, 5.821], [1.805, 12.857, 10.475], [4.856, 6.2, 14.493], [3.126, 0.557, 4.872], [7.155, 0.275, 5.455], [1.479, 9.39, 11.919], [11.449, 9.355, 0.576], [4.73, 3.889, 6.765], [14.134, 5.36, 5.927], [4.698, 7.533, 4.643], [8.689, 6.634, 6.051], [14.172, 13.546, 2.719], [2.338, 6.272, 8.646], [7.107, 10.846, 6.955], [4.543, 11.921, 3.802], [4.424, 10.574, 14.513], [1.562, 2.342, 10.24], [8.964, 0.693, 2.585], [13.083, 12.7, 13.167], [5.191, 4.256, 11.094], [11.286, 1.451, 1.067], [8.488, 3.639, 8.462], [6.494, 3.778, 3.932]]}}, "run_times": ["melt and quench on a learned NEP in LAMMPS, and an anneal on PET-MAD-S 1.6, 6 runs (100 atoms): 992 to 1,530 s each on 4 vCPUs (AMD EPYC).", "r²SCAN+rVV10 relaxation in VASP, 6 runs (100 atoms): 614 to 2,959 s each on 16 vCPUs (AMD EPYC).", "r²SCAN response to a field in VASP, 3 runs (100 atoms): 3,139 to 3,384 s each on 16 vCPUs (AMD EPYC).", "r²SCAN+rVV10 force constants in VASP, 3 runs (100 atoms): 426 to 581 s each on 16 vCPUs (AMD EPYC, Intel Xeon).", "r²SCAN+rVV10 elastic constants in VASP, 6 runs (100 atoms): 729 to 3,039 s each on 16 vCPUs (AMD EPYC, Intel Xeon).", "HSE06 levels in VASP, 4 runs (100 atoms): 135 to 237 s each on 16 vCPUs (AMD EPYC).", "r²SCAN optical spectrum in VASP, 4 runs (100 atoms): 509 to 661 s each on 16 vCPUs (AMD EPYC).", "r²SCAN response to a field in VASP, with no result: 85 s on 16 vCPUs (AMD EPYC)."]}